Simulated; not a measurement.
{"formula": "EuBiW2O9", "space_group": "Pnma", "property": "each d shell's own U and V, and the gap and moments with them", "method": {"name": "linear response for U and V in r²SCAN, starting from the crystal as relaxed in r²SCAN", "program": "dft", "settings": {"element": "W"}, "run_in": "r²SCAN+U+V", "as_run": ["The DFT code calculated U and V by linear response in r²SCAN, from small finite shifts of the levels, in the ground state's magnetic order and with no atom moved, and repeated that until they were self-consistent."], "by_quantity": ["band gap, spin moment of Eu: r²SCAN with its own U and V"], "in_general": "U, the repulsion within a d shell, and V, that with the ligands' p shells, come from their occupations' response to shifted levels, self-consistently in r²SCAN, on the ground state's structure and magnetic order. A U belongs to its functional and orbitals, here the 2+ ions'. Gaps missed measured ones by 0.4 eV on average in chlorides, bromides and chalcogenides, and 1 in oxides. MnF₂'s is over 3 eV too narrow. The DFT code calculates the states, their responses and each U and V. Our own scripts take means, gaps and orbitals' shares from its outputs, and the middle of any V that it gives only as a range.", "caveats": ["The f shell of Eu gets no U, so a gap that ends in f states comes out too narrow.", "U and V are calculated, but the orbitals on which they act were chosen here partly for giving gaps nearer to some measured ones, perhaps including this crystal's."]}, "notes": ["The DFT code calculated U and V by linear response in r²SCAN, from small finite shifts of the levels, in the ground state's magnetic order and with no atom moved, and repeated that until they were self-consistent."], "caution": "Some of these results are doubtful; see the notes after them.", "structure": {"cell": {"a": 32.385, "b": 5.664, "c": 3.994}, "sites": [["Eu", "4c", 0.1671, 0.25, 0.2326], ["Bi", "4c", 0.0274, 0.25, 0.8008], ["W", "4c", 0.2942, 0.25, 0.2965], ["W", "4c", 0.4217, 0.25, 0.7946], ["O", "4c", 0.2404, 0.25, 0.2243], ["O", "4c", 0.298, 0.25, 0.7424], ["O", "4c", 0.4275, 0.25, 0.2406], ["O", "8d", 0.0284, 0.5225, 0.234], ["O", "8d", 0.1117, 0.5036, 0.2334], ["O", "8d", 0.1784, 0.0243, 0.729]], "relaxed_in": "r²SCAN", "starting_structure": "a measured one from the Crystallography Open Database"}, "values": {"mean_U_by_linear_response_in_r²SCAN_in_eV": 3.89, "mean_V_to_the_ligands_by_linear_response_in_r²SCAN_in_eV": 1.23, "band_gap_by_r²SCAN+U+V_in_eV": 0.33, "band_gap_by_r²SCAN+U_with_its_own_U_and_no_V_in_eV": 0.42, "largest_moment_of_an_atom_by_r²SCAN+U+V_in_μB": 5.93}, "notes_on_the_results": {"notes": ["U: W1 3.77 and W2 4.01 eV. V: W–O 1.23 eV at 1.77 Å and 0.86 eV at 2.08 Å, with 0.95 to 1.64 eV at lengths between. The W–O bonds of 2.22 Å take the V of those of 1.79 Å, here and in the mean, since they join the same two atoms of the cell.", "The shifted atom repeats every 4.0 Å, since the cell wasn't doubled. In our tests, doubling such a cell moved U and V by up to 0.3 eV, and the gap by up to 0.15.", "The f shell of Eu gets no U, so a gap that ends in f states comes out too narrow. With U and V, Eu has 5.93 μB.", "Raising the d levels of one W atom drives electrons out of its shell at 0.382 per eV with the potential held, and at 0.165 once the other electrons have responded, on average over the W atoms. U is roughly the difference of those two rates' reciprocals.", "Occupations of the natural d orbitals, out of 1: W1, 3.54 electrons, 0.38 × 3, 0.33, 0.31 of each spin; W2, 3.49 electrons, 0.39, 0.37, 0.33 × 3 of each spin.", "Band gap: U and V give 0.33 eV, the same U alone gives 0.42 eV, and plain r²SCAN gives 0.35 eV.", "Within 0.3 eV of the k-mesh's band edges, the valence band is 83% O p and 17% other orbitals, and the conduction band 10% O p and 89% other orbitals. Here d is counted on the 2+ ions' orbitals, and the other orbitals are all the rest, such as s bands and the other cations' empty shells.", "The valence band's top is shared by the two spins, and the conduction band's bottom has the majority spin, by 3.51 eV."], "on_the_method": {"caveats": ["The shifted atom repeats every 4.0 Å, since the cell wasn't doubled. In our tests, doubling such a cell moved U and V by up to 0.3 eV, and the gap by up to 0.15."]}}, "run_times": {"this_calculation": ["r²SCAN+U+V self-consistent Hubbard parameters by finite-difference linear response with ground states and bands (52 atoms, 8 k-points, spin-polarised): 48 min on 60 vCPUs (AMD EPYC)."]}}